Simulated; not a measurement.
{"formula": "LaPdIn2", "space_group": "Cmcm", "property": "phonon spectrum", "method": {"name": "harmonic phonons by finite displacements in r²SCAN", "program": "The DFT code for the forces and phonopy 4.13 for the interpolation, with our own scripts for the force constants and sums", "known_error": "In our tests on crystals that r²SCAN makes metals without moments, the entropy at 298 K was typically 2% from the measured one and at worst 13% too low (13 crystals), the highest optical frequency at Γ, without any longitudinal shift, typically 4% and at worst 14% (14), and the zone's boundary wasn't tested."}, "notes": ["The force constants are from frozen waves at 14 distinct wavevectors, on a superlattice that is at least 15 Å across.", "The electrons are smeared by 0.15 eV, which weakens any anomaly that comes from the Fermi surface.", "The sums over the modes are given whether or not the crystal survives to each temperature, and leave out anharmonicity, thermal expansion and the electrons' part.", "The k-points can move a metal's low modes far: in our tests a denser mesh raised one by half in one metal, and made a large imaginary one real in another.", "An instability that the Fermi surface causes between the calculated wavevectors could be missed, as could a weak one to a uniform strain.", "The Debye temperature is that of a Debye spectrum with the same mean frequency, and can lie far from the usual one, which rests on the sound waves.", "The dispersion's lines are in the reciprocal axes of the conventional cell, and run from Γ up to the wave that doubles the primitive cell. A point with * is interpolated, which is least sure for the lowest branches, and can make a real mode imaginary.", "Wavevectors q are in the reciprocal axes of the conventional cell. After ≡ comes the shortest equivalent one."], "caution": "The crystal's structure or ground state is in some doubt; see the notes after the results.", "structure": {"cell": {"a": 4.679, "b": 10.833, "c": 7.528}, "sites": [["La", "4c", 0, 0.0755, 0.25], ["Pd", "4c", 0, 0.7941, 0.25], ["In", "8f", 0, 0.3596, 0.0512]], "relaxed_in": "r²SCAN", "starting_structure": "a measured one from the Crystallography Open Database"}, "values": {"has_imaginary_modes": false, "highest_frequency_cm-1": 164, "optical_frequencies_at_gamma_cm-1": [68, 68, 73, 76, 88, 97, 97, 99, 101, 107, 108, 109, 113, 125, 136, 139, 140, 142, 146, 149, 153], "frequencies_at_zone_boundary_cm-1": {"q = (1, 0, 0) ≡ (0, 1, 0)": [36, 46, 52, 53, 70, 70, 76, 88, 91, 92, 92, 99, 105, 107, 115, 117, 120, 124, 133, 134, 144, 152, 152, 157], "q = (1/2, 1/2, 0)": [40, 51, 57, 65, 73, 78, 80, 81, 82, 89, 90, 101, 105, 108, 115, 119, 121, 121, 124, 136, 142, 142, 163, 164], "q = (0, 0, 1/2)": [41, 41, 55, 55, 73, 73, 79, 79, 87, 87, 94, 94, 104, 104, 122, 122, 125, 125, 139, 139, 139, 139, 159, 159], "q = (1/2, 1/2, 1/2)": [55, 55, 62, 62, 66, 66, 74, 74, 83, 83, 96, 96, 104, 104, 116, 116, 132, 132, 136, 136, 143, 143, 159, 159], "q = (1, 0, 1/2) ≡ (0, 1, 1/2)": [57, 57, 61, 61, 66, 66, 69, 69, 72, 72, 104, 104, 115, 115, 120, 120, 124, 124, 125, 125, 140, 140, 163, 163]}, "dispersion_cm-1": {"(ζ, 0, 0)": {"ζ = 0": [0, 0, 0, 68, 68, 73, 76, 88, 97, 97, 99, 101, 107, 108, 109, 113, 125, 136, 139, 140, 142, 146, 149, 153], "ζ = 1/4*": [23, 47, 63, 63, 67, 72, 77, 84, 86, 86, 91, 100, 106, 108, 111, 120, 128, 129, 138, 138, 139, 144, 156, 158], "ζ = 1/2": [46, 47, 48, 71, 76, 77, 79, 82, 83, 89, 95, 97, 108, 109, 112, 116, 117, 121, 128, 137, 141, 143, 163, 164], "ζ = 3/4*": [47, 52, 57, 58, 69, 69, 76, 85, 85, 85, 97, 98, 100, 104, 111, 120, 121, 132, 136, 138, 139, 143, 159, 161], "ζ = 1": [36, 46, 52, 53, 70, 70, 76, 88, 91, 92, 92, 99, 105, 107, 115, 117, 120, 124, 133, 134, 144, 152, 152, 157]}, "(0, ζ, 0)": {"ζ = 0": [0, 0, 0, 68, 68, 73, 76, 88, 97, 97, 99, 101, 107, 108, 109, 113, 125, 136, 139, 140, 142, 146, 149, 153], "ζ = 1/4*": [10, 16, 26, 67, 69, 72, 74, 87, 96, 97, 97, 105, 106, 109, 109, 112, 125, 136, 138, 141, 141, 147, 149, 154], "ζ = 1/2": [21, 29, 52, 63, 66, 71, 74, 82, 94, 95, 97, 104, 106, 109, 110, 114, 125, 135, 135, 136, 143, 149, 150, 156], "ζ = 3/4*": [31, 40, 56, 58, 68, 75, 75, 79, 90, 93, 97, 98, 105, 108, 115, 118, 125, 125, 134, 135, 143, 151, 152, 157], "ζ = 1": [36, 46, 52, 53, 70, 70, 76, 88, 91, 92, 92, 99, 105, 107, 115, 117, 120, 124, 133, 134, 144, 152, 152, 157]}, "(0, 0, ζ)": {"ζ = 0": [0, 0, 0, 68, 68, 73, 76, 88, 97, 97, 99, 101, 107, 108, 109, 113, 125, 136, 139, 140, 142, 146, 149, 153], "ζ = 1/8*": [11, 14, 18, 65, 68, 76, 77, 88, 88, 100, 100, 101, 105, 107, 112, 115, 123, 136, 138, 139, 142, 148, 149, 154], "ζ = 1/4*": [22, 28, 36, 60, 70, 78, 80, 81, 88, 93, 100, 101, 102, 109, 112, 121, 121, 134, 135, 138, 142, 146, 154, 156], "ζ = 3/8*": [32, 42, 45, 61, 66, 75, 81, 85, 85, 89, 91, 98, 103, 106, 118, 122, 124, 130, 136, 139, 140, 143, 157, 158], "ζ = 1/2": [41, 41, 55, 55, 73, 73, 79, 79, 87, 87, 94, 94, 104, 104, 122, 122, 125, 125, 139, 139, 139, 139, 159, 159]}}, "density_of_states": {"bin_width_cm-1": 10, "percent_of_modes": [0, 0, 1, 2, 3, 6, 8, 11, 8, 9, 9, 8, 8, 11, 7, 4, 4]}, "mean_frequency_cm-1": 102, "mean_frequency_by_element_cm-1": {"La": 94, "Pd": 103, "In": 105}, "debye_temperature_of_the_mean_frequency_K": 195, "widest_gap_cm-1": 0, "zero_point_energy_meV_per_atom": 18.9, "vibrational_free_energy_meV_per_atom": {"50 K": 18, "100 K": 11, "200 K": -18, "298 K": -59, "600 K": -229, "1000 K": -515}, "vibrational_entropy_J_per_K_mol_atoms": {"50 K": 7.5, "100 K": 19.5, "200 K": 35.1, "298 K": 44.7, "600 K": 61.9, "1000 K": 74.6}, "isochoric_heat_capacity_J_per_K_mol_atoms": {"50 K": 13.1, "100 K": 20.7, "200 K": 23.8, "298 K": 24.4, "600 K": 24.8, "1000 K": 24.9}, "isochoric_specific_heat_at_298_K_J_per_g_K": 0.205, "mean_on_site_force_constant_N_per_m": {"La": 81, "Pd": 73, "In": 83}, "rms_displacement_along_one_axis_at_298_K_Å": {"La": 0.102, "Pd": 0.104, "In": 0.101}, "rms_displacement_along_one_axis_at_0_K_Å": {"La": 0.039, "Pd": 0.042, "In": 0.041}, "rms_displacement_by_axis_at_298_K_Å": {"La": {"a": 0.097, "b": 0.104, "c": 0.104}, "Pd": {"a": 0.098, "b": 0.109, "c": 0.103}, "In": {"a": 0.104, "b": 0.107, "c": 0.092}}}, "ground_state": {"method": "r²SCAN", "program": "dft", "energy_above_hull_meV_per_atom": 4, "magnetic_order": "none"}, "notes_on_the_results": {"notes": ["The zone's boundary is listed only where a wave doubles the cell. The softest mode there has 50% of its kinetic energy on In, 31% on La and 19% on Pd, and moves the atoms mostly along a.", "The spectrum has no gap wider than 6 cm⁻¹.", "The remaining notes are on the crystal's structure and ground state.", "Learned potentials relaxed some other structures of this formula and put them higher, and DFT didn't calculate them, so one may still be lower."]}, "run_times": {"this_property": ["r²SCAN single point, 75 runs: from 23 s (8 atoms, 512 k-points) to 2.7 min (32 atoms, 128 k-points) on 16 vCPUs (AMD EPYC), summing to 2.1 h.", "phonopy, phonon spectrum and thermal properties from given force constants (8 atoms): 2 s on 4 vCPUs (AMD EPYC).", "phonopy, phonon density of states from given force constants (8 atoms): 2 s on 4 vCPUs (AMD EPYC).", "phonopy, phonon dispersion from given force constants (8 atoms): 2 s on 4 vCPUs (AMD EPYC).", "Together these used 33 vCPU-hours."]}}